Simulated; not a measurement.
{"formula": "Dy2FeC4", "space_group": "Ibam", "property": "phonon-limited electrical resistivity", "method": {"name": "An attempt at harmonic phonons and their coupling to each spin's electrons by linear response in PBEsol, without spin–orbit coupling", "program": "our DFT code", "known_error": "It leaves out magnons and disorder of the spins, and in our tests it gave 0.24 to 0.79 times the measured resistivities of seven magnets that are ordered at 300 K, and Fe's current a polarisation of 21%, against 77% measured in a film (arXiv:2412.20531), but no crystal in those tests has 4f moments."}, "notes": ["It's in PBEsol since we don't run r²SCAN's linear response on magnets.", "The remaining notes are on the crystal's structure and ground state.", "Dy is calculated as trivalent, with its 4f electrons held in the core, so their moment and levels are left out. Its PAW file is pslibrary's, regenerated with an added f projector that was set by agreement with VASP."], "caution": "The crystal's structure or ground state is in some doubt; see the notes after the results.", "structure": {"cell": {"a": 7.446, "b": 9.61, "c": 5.005}, "sites": [["Dy", "8j", 0.1577, 0.3557, 0], ["Fe", "4a", 0, 0, 0.25], ["C", "8j", 0.1628, 0.6284, 0], ["C", "8j", 0.1655, 0.0778, 0]], "relaxed_in": "r²SCAN", "starting_structure": "a calculated one from the Materials Project"}, "values": {"resistivity_300K_microohm_cm": null}, "ground_state": {"method": "r²SCAN", "program": "our DFT code", "energy_above_hull_meV_per_atom": 0, "magnetic_order_without_4f_moments": "antiferromagnetic"}, "notes_on_the_results": {"notes": ["No value is given. PBEsol loses its moments, so the response would be of another state than the ground state's. Either state may be the real one.", "The remaining notes are on the crystal's structure and ground state.", "DFT often gives a metal weak moments, outside its 4f shells, that the real one lacks, so this one's may not be real."]}, "run_times": {"this_property": ["Our DFT code, PBEsol single point (28 atoms, 30 k-points, spin-polarised): 51 s on 4 vCPUs (Intel Xeon).", "Our DFT code, PBEsol single point, 2 runs (28 atoms, 288 k-points): 30 s and 1.8 min (spin-polarised) on 16 vCPUs (Intel Xeon).", "Our DFT code, PBEsol relaxation (28 atoms, 120 k-points, 8 steps): 1.7 min on 16 vCPUs (Intel Xeon).", "Together these used 67 vCPU-minutes."]}}